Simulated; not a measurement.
{"material": "amorphous Si₆₉Al₃₁ oxynitride with 46% N", "family": "silicate glasses and oxynitrides", "design": {"base": "Si", "second": "Al", "second_percent": 31, "third": null, "third_percent": 0, "fourth": null, "fourth_percent": 0, "nitrogen": 46}, "nominal_atomic_percent": {"Al": 12.4, "N": 27.6, "O": 32.4, "Si": 27.6}, "method": "One cell of this glass, which learned potentials quenched from the melt and DFT then relaxed. One cell's values scatter about the glass's. Springs kept the hot anions from pairing. So fast a quench leaves more disorder than a real glass has, and the composition may really crystallise or unmix. VASP then calculated the cells in r²SCAN+rVV10 at one k-point, without spin. A cell counts as relaxed if no force is over 0.15 eV/Å. A learned potential proposes how the ions follow a strain or a field, and directions in which it slides are pinned. That can leave one cell's modulus a fifth too high. The moduli are Voigt's averages, an upper bound. Neighbours are counted within 1.32 times the cation's usual distance to its three nearest anions, and their means are over the cations. The mean bond length averages each kind of bond's median. The formation energy is from the elements' crystals and molecules, whose runs had their own cutoff and k-meshes, with no correction. The electrons' responses are plain r²SCAN's. The spectrum is of independent electrons on a finer mesh, with the empty bands raised by HSE06's shift. Tauc's line is fitted where α is 30,000 to 200,000 per cm, and no gap is given where it ends well below the cells' lowest transitions. The index is at 633 nm, from ε∞ in a finite field, with that spectrum's dispersion.", "check_against_measurements": {"summary": "Against measurements on dense films and bulk glasses of oxides and oxynitrides, this method's mean error, and its root-mean-square error in a change, were: density 1% low and 5% (45 cases); Young's modulus 18% low and 21% (29 cases); index 1% high and 3% (34 cases); dielectric constant κ 3% low and 37% (76 cases); Tauc gap 13% low and 23% (31 cases, and 1 with no value). Over amorphous materials of all sorts, they were 1% high and 2% for 50 bond lengths, and 1% high and 13% for 53 coordination numbers. No formation energy or thermal conductivity was compared.", "properties": {"density": {"bar": "met", "least_change_taken_as_resolved": "12%"}, "Young's modulus": {"bar": "missed, with an error in a change of 21% (23% among films), against a bar of 11% and 64% for predicting no change", "least_change_taken_as_resolved": "26%"}, "refractive index": {"bar": "missed, with an error in a change of 4.1% among films, against a bar of 3.5% and 19% for predicting no change", "least_change_taken_as_resolved": "7%"}, "dielectric constant κ": {"bar": "missed, with an error in a change of 37% (45% among films), against a bar of 15% and 90% for predicting no change", "least_change_taken_as_resolved": "45%"}, "Tauc gap": {"bar": "missed, with an error in a change of 23%, against a bar of 9% and 39% for predicting no change", "least_change_taken_as_resolved": "26%"}, "mean bond length": {"bar": "missed, with an error in a change of 2.7% among films, against a bar of 2% and 22% for predicting no change", "least_change_taken_as_resolved": "4%"}, "mean coordination number": {"bar": "missed, with an error in a change of 13% (15% among films), against a bar of 10% and 69% for predicting no change", "least_change_taken_as_resolved": "17%"}}}, "atoms_in_the_cell": {"Al": 13, "N": 27, "O": 33, "Si": 27}, "density_g_per_cm3": 2.955, "youngs_modulus_gpa": 168.74, "mean_coordination": 4.175, "mean_bond_length_angstrom": 1.746, "formation_energy_ev_per_atom": -2.095, "bulk_modulus_gpa": 112.246, "shear_modulus_gpa": 67.526, "failures": [], "structure_from_the_learned_potential": {"cubic_cell_side_angstrom": 10.455, "positions_angstrom": {"Al": [[4.87, 4.109, 6.091], [6.476, 4.026, 2.081], [1.117, 6.846, 8.947], [7.909, 5.037, 6.691], [3.378, 2.292, 1.933], [5.656, 8.75, 8.084], [7.967, 0.529, 6.949], [8.878, 8.846, 9.096], [3.775, 7.263, 0.193], [1.655, 1.479, 8.44], [10.019, 6.5, 1.278], [1.302, 10.296, 4.19], [3.835, 3.598, 10.114]], "N": [[5.963, 0.427, 7.207], [6.571, 5.086, 5.323], [4.829, 7.414, 4.098], [5.767, 2.592, 5.522], [6.351, 0.667, 0.717], [10.199, 3.064, 9.914], [2.298, 3.238, 8.923], [2.588, 9.091, 3.297], [3.666, 0.559, 1.155], [3.207, 0.743, 7.87], [6.233, 8.065, 6.432], [10.443, 7.767, 4.918], [1.315, 10.085, 6.006], [2.931, 4.034, 6.173], [2.358, 6.413, 4.526], [5.095, 2.372, 9.327], [2.137, 3.954, 3.283], [1.892, 1.237, 2.875], [8.353, 4.339, 8.38], [0.381, 2.991, 7.197], [4.996, 3.16, 1.357], [2.372, 3.588, 0.923], [5.731, 10.101, 4.555], [1.052, 5.612, 0.304], [7.566, 3.362, 0.535], [9.064, 9.264, 7.143], [8.521, 3.503, 5.806]], "O": [[5.166, 4.968, 7.605], [8.055, 8.604, 4.493], [4.989, 9.978, 9.323], [0.262, 4.932, 5.229], [10.213, 3.201, 2.108], [8.316, 9.415, 0.126], [3.674, 0.908, 5.376], [7.704, 10.161, 2.66], [9.06, 1.172, 1.054], [3.962, 5.44, 9.98], [7.319, 3.132, 3.297], [10.355, 8.052, 9.812], [0.869, 0.042, 9.127], [0.551, 5.919, 2.75], [3.076, 6.522, 1.933], [6.263, 5.651, 2.609], [3.881, 8.961, 6.301], [0.969, 7.893, 7.531], [1.273, 5.403, 8.04], [4.768, 7.412, 8.92], [8.768, 5.692, 0.435], [7.36, 8.142, 8.545], [1.255, 9.619, 1.089], [4.41, 4.77, 4.277], [6.468, 5.602, 9.807], [8.031, 0.731, 5.212], [8.696, 1.566, 8.131], [10.166, 10.0, 3.593], [8.624, 6.6, 6.758], [4.728, 8.541, 0.969], [9.405, 7.78, 2.279], [2.33, 8.012, 9.806], [0.263, 2.357, 4.547]], "Si": [[2.438, 10.241, 2.022], [0.668, 6.311, 4.435], [1.938, 5.135, 1.848], [5.325, 0.973, 5.598], [0.959, 2.66, 3.119], [5.167, 5.838, 8.906], [4.823, 0.969, 8.398], [9.51, 8.537, 3.677], [7.888, 0.082, 1.133], [1.21, 3.958, 10.147], [3.201, 7.501, 3.451], [0.251, 8.755, 6.411], [7.118, 3.41, 4.861], [9.416, 3.001, 8.328], [7.39, 10.089, 4.216], [1.831, 4.027, 7.446], [2.945, 10.325, 6.428], [5.669, 5.891, 4.079], [4.951, 10.092, 0.558], [2.804, 4.751, 4.649], [9.247, 2.727, 0.865], [5.17, 8.621, 5.267], [1.154, 9.196, 10.022], [10.148, 3.413, 5.621], [6.053, 2.282, 0.291], [7.84, 7.971, 6.874], [7.864, 4.81, 9.922]]}}, "structure_relaxed_by_dft": {"cubic_cell_side_angstrom": 10.423, "positions_angstrom": {"Al": [[4.874, 4.11, 6.049], [6.462, 4.025, 2.066], [1.131, 6.808, 8.93], [7.903, 5.019, 6.668], [3.372, 2.28, 1.95], [5.666, 8.705, 8.078], [7.929, 0.54, 6.905], [8.877, 8.827, 9.021], [3.772, 7.232, 0.208], [1.634, 1.467, 8.405], [9.998, 6.502, 1.244], [1.277, 10.307, 4.171], [3.821, 3.57, 10.096]], "N": [[5.946, 0.445, 7.163], [6.576, 5.074, 5.288], [4.81, 7.394, 4.073], [5.741, 2.589, 5.443], [6.34, 0.664, 0.764], [10.163, 3.013, 9.912], [2.294, 3.22, 8.903], [2.562, 9.064, 3.282], [3.651, 0.554, 1.138], [3.196, 0.72, 7.874], [6.193, 8.055, 6.41], [10.416, 7.744, 4.906], [1.293, 10.079, 5.986], [2.937, 4.002, 6.154], [2.346, 6.394, 4.514], [5.086, 2.364, 9.307], [2.142, 3.945, 3.278], [1.879, 1.234, 2.858], [8.346, 4.332, 8.356], [0.384, 2.968, 7.192], [4.977, 3.15, 1.37], [2.361, 3.571, 0.937], [5.681, 10.072, 4.51], [1.052, 5.595, 0.277], [7.54, 3.35, 0.528], [9.041, 9.251, 7.091], [8.496, 3.464, 5.798]], "O": [[5.154, 4.966, 7.56], [8.027, 8.549, 4.551], [5.029, 9.952, 9.302], [0.257, 4.901, 5.199], [10.2, 3.259, 2.116], [8.388, 9.523, 0.045], [3.646, 0.923, 5.371], [7.654, 9.935, 2.625], [9.009, 1.214, 1.268], [3.942, 5.414, 9.956], [7.34, 3.14, 3.263], [10.313, 7.996, 9.802], [0.839, 0.033, 9.087], [0.556, 5.916, 2.723], [3.075, 6.499, 1.926], [6.253, 5.653, 2.581], [3.834, 8.931, 6.256], [0.963, 7.905, 7.542], [1.288, 5.409, 7.964], [4.748, 7.392, 8.902], [8.744, 5.654, 0.454], [7.359, 8.119, 8.501], [1.219, 9.61, 1.084], [4.405, 4.771, 4.274], [6.439, 5.578, 9.783], [7.976, 0.719, 5.162], [8.648, 1.551, 8.113], [10.106, 9.978, 3.597], [8.603, 6.584, 6.693], [4.727, 8.507, 0.984], [9.357, 7.745, 2.275], [2.325, 7.987, 9.802], [0.277, 2.334, 4.544]], "Si": [[2.426, 10.206, 2.005], [0.662, 6.289, 4.417], [1.929, 5.119, 1.842], [5.299, 0.978, 5.56], [0.963, 2.665, 3.114], [5.142, 5.816, 8.875], [4.817, 0.967, 8.369], [9.468, 8.506, 3.672], [7.883, 0.08, 1.156], [1.202, 3.921, 10.131], [3.183, 7.479, 3.441], [0.252, 8.741, 6.392], [7.114, 3.395, 4.829], [9.383, 2.975, 8.318], [7.339, 10.02, 4.187], [1.84, 4.012, 7.428], [2.919, 10.3, 6.419], [5.665, 5.887, 4.058], [4.95, 10.057, 0.572], [2.799, 4.739, 4.643], [9.21, 2.737, 0.91], [5.126, 8.598, 5.243], [1.132, 9.16, 9.991], [10.121, 3.386, 5.618], [6.033, 2.268, 0.304], [7.82, 7.963, 6.783], [7.838, 4.794, 9.892]]}}, "run_times": ["melt and quench on the learned potential PET-MAD-S 1.6 (with VASP's single points, to correct its pressure), 6 runs (95 to 100 atoms): 6,469 to 11,096 s each on 4 vCPUs (AMD EPYC).", "r²SCAN+rVV10 relaxation in VASP, 6 runs (95 to 100 atoms): 175 to 578 s each on 16 vCPUs (AMD EPYC, Intel Xeon).", "r²SCAN response to a field in VASP, 4 runs (95 to 100 atoms): 442 to 1,307 s each on 16 vCPUs (AMD EPYC, Intel Xeon).", "r²SCAN+rVV10 force constants in VASP, 4 runs (95 to 100 atoms): 322 to 520 s each on 16 vCPUs (AMD EPYC, Intel Xeon).", "r²SCAN+rVV10 elastic constants in VASP, 6 runs (95 to 100 atoms): 494 to 1,291 s each on 16 vCPUs (AMD EPYC, Intel Xeon).", "HSE06 levels in VASP, 4 runs (95 to 100 atoms): 109 to 164 s each on 16 vCPUs (AMD EPYC).", "r²SCAN optical spectrum in VASP, 4 runs (95 to 100 atoms): 273 to 603 s each on 16 vCPUs (AMD EPYC, Intel Xeon)."]}